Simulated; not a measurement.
{"formula": "TiN", "space_group": "Fm-3m", "property": "surface energy and work function", "of": {"face": "(1 0 0)", "termination": "TiN, with TiN at 2.12 Å beneath it as cut"}, "method": {"name": "r²SCAN on a slab", "program": "dft", "known_error": "In our r²SCAN tests, work functions were 0.2 eV too low on average and up to 0.7 (37 faces of 16 crystals), and five elements' mean surface energies within 21% of measurement; compounds' are untested."}, "notes": ["The surface stress is rough: in our test on one face of a metal, it went from 0.8 to 1.9 N/m with the mesh and the thickness.", "The cut breaks 44.7 Ti–Ti (2.99 Å) and 22.3 Ti–N (2.12 Å) bonds per nm², for the two new faces together.", "The slab is bare and stoichiometric. A learned potential (PET-OMat) chose its cut and starting positions, from which r²SCAN relaxed it. A reconstruction may have been missed, and no other thickness was tried."], "structure": {"cell": {"a": 4.232}, "sites": [["Ti", "4a", 0, 0, 0], ["N", "4b", 0.5, 0.5, 0.5]], "relaxed_in": "r²SCAN", "starting_structure": "a measured one from the Crystallography Open Database", "slab": {"atoms": 14, "thickness_A": 14.8, "surface_cell": {"a": 2.99, "b": 2.99, "gamma": 90.0}}}, "values": {"surface_energy_J_per_m2": 1.52, "work_function_eV": 2.75, "tensile_surface_stress_averaged_over_directions_N_per_m": 4.4, "outer_atoms_move_out_from_slab_middle_A": {"Ti": -0.12, "N": 0.05}}, "measured": ["Measured on TiN (Fm-3m): work function 3.75 eV.", "Measured on TiN (Fm-3m): work function 3.74 eV (approximate value).", "Measured on TiN (Fm-3m): work function 3.74 eV."], "ground_state": {"method": "r²SCAN", "program": "dft", "energy_above_hull_meV_per_atom": 0, "magnetic_order": "none"}, "run_times": {"this_property": ["The learned potential PET-OMat, screening and relaxations of candidate slabs, 3 runs (at most 112 atoms): from 17 s (1 face) to 31 s (7 faces) on 16 vCPUs, summing to 70 s.", "r²SCAN relaxation in a fixed cell, 4 runs (cell with vacuum): from 18 s (14 atoms, 169 k-points, 5 steps) to 81 s (40 atoms, 63 k-points, 4 steps) on 16 vCPUs, summing to 3.0 min.", "r²SCAN single point, 5 runs: from 11 s (14 atoms, 361 k-points, cell with vacuum) to 38 s (4 atoms, 5,720 k-points) on 4 vCPUs (AMD EPYC), summing to 2.1 min.", "r²SCAN single point, 3 runs (cell with vacuum): from 11 s (20 atoms, 247 k-points) to 30 s (40 atoms, 130 k-points) on 16 vCPUs (AMD EPYC), summing to 58 s.", "Together these used 91 vCPU-minutes.", "These runs were for 4 cuts of its faces together."]}}